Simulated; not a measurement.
{"formula": "Y5Al4", "space_group": "P2_1/c", "property": "plasma frequency and Fermi velocity", "method": {"name": "r²SCAN", "program": "The DFT code and BoltzTraP2 26.3.1", "known_error": "In our tests on 28 metals, its plasma frequencies missed the measured ones by 13% in the median and were mostly too high, most of all in the magnets Fe and FeSn, at 1.7 and 2.6 times the measured."}, "notes": ["BoltzTraP2 interpolated the bands from 923 irreducible k-points. The sums over the Fermi surface are at 300 K, without spin–orbit coupling. The plasma frequency is Drude's, unscreened. All electrons are taken to have one mean free path λ, which isn't calculated. Correlations that make electrons heavier are left out."], "structure": {"cell": {"a": 8.074, "b": 8.117, "c": 7.621, "beta": 106.95}, "sites": [["Y", "2a", 0, 0, 0], ["Y", "4e", 0.2583, 0.1807, 0.7516], ["Y", "4e", 0.3064, 0.682, 0.9255], ["Al", "4e", 0.0115, 0.6203, 0.1197], ["Al", "4e", 0.4214, 0.0259, 0.1325]], "relaxed_in": "r²SCAN", "starting_structure": "a calculated one from the Open Quantum Materials Database"}, "values": {"plasma_frequency_eV": 1.62, "rms_fermi_velocity_1e5_m_per_s": 1.81, "resistivity_times_mean_free_path_1e-16_ohm_m2": 37.1, "lowest_plasma_frequency_eV": 1.43, "highest_plasma_frequency_eV": 1.81, "resistivity_times_mean_free_path_along_best_axis_1e-16_ohm_m2": 29.4, "resistivity_times_mean_free_path_along_worst_axis_1e-16_ohm_m2": 44.6}, "ground_state": {"method": "r²SCAN", "program": "dft", "energy_above_hull_meV_per_atom": 44, "magnetic_order": "none"}, "notes_on_the_results": {"notes": ["The plasma frequency is 1.81 eV at 3° from c, 1.61 along b and 1.43 at 3° from the normal to the bc plane, with a root mean square of 1.62. On their own k-mesh, these sums have 0.81 states per eV and atom at the Fermi level.", "The resistivity times λ is 29.4 × 10⁻¹⁶ Ω m² at 2° from c, 40.9 along b and 44.6 at 2° from the normal to the bc plane, with a harmonic mean of 37.1.", "The remaining notes are on the crystal's structure and ground state.", "Another structure of this formula, one from Alexandria in space group C2/m, lies 24 meV per atom below the crystal."]}, "run_times": {"this_property": ["r²SCAN single point with band energies, 7 runs (18 atoms, 5×5×5 k-mesh): from 13 s (bands at 52 k-points) to 52 s (bands at 923 k-points) on 16 vCPUs (AMD EPYC), summing to 3.2 min.", "BoltzTraP2, band interpolation and Boltzmann transport, 4 runs (18 atoms, 12 bands): from 2 s (52 irreducible k-points) to 7 s (923 irreducible k-points) on 4 vCPUs, summing to 15 s.", "Together these used 53 vCPU-minutes."]}}